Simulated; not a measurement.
{"formula": "Mg4P6N12Te", "space_group": "I-43m", "property": "Seebeck coefficient against doping and temperature", "of": {"carriers": "holes"}, "method": {"name": "Boltzmann equation at a constant relaxation time, on r²SCAN's bands with spin–orbit coupling", "program": "The DFT code and BoltzTraP2 26.3.1", "known_error": "In our only tests with gaps over 1 eV in r²SCAN, on three oxides and TiCoSb, whose gaps reach 2.2 eV, it fell short of all 14 measured coefficients, typically by a third."}, "notes": ["BoltzTraP2 interpolated the bands from 37 k-points that symmetry leaves distinct, and misses further points near the edges by about 2 meV.", "Each mass is that of one parabolic band with as many holes and the same conductivity or Seebeck coefficient.", "While one sign of carrier conducts, the coefficient depends on how the relaxation time changes with energy, and not on its length. The second set of values has scattering in proportion to the density of states, which in doped crystals missed measurements by more, nearly always falling short, and sometimes had the wrong sign.", "The highest power factor is sought among the dopings of 10¹⁷ to 10²¹ per cm³ that give the coefficient the carriers' own sign, and leave the Fermi level within 0.5 eV of the gap.", "Doping only moves the Fermi level in the static crystal's bands, which is crude at 10²¹ per cm³. Phonon drag and polarons are left out, and whether the crystal can be so doped or so heated isn't calculated.", "The remaining notes are on the crystal's structure and ground state.", "The gap in r²SCAN is typically 20 to 30% too narrow, by our tests.", "With spin–orbit coupling a gap in r²SCAN is usually too narrow, so it needn't be nearer the real one than the gap without."], "values": {"net_doping_per_cm3": [1e+18, 1e+19, 1e+20, 1e+21], "seebeck_coefficient_microvolt_per_K": {"300 K": [650, 452, 260, 103], "600 K": [746, 548, 351, 160], "900 K": [782, 584, 385, 187]}, "seebeck_coefficient_with_scattering_by_density_of_states_microvolt_per_K": {"300 K": [572, 375, 183, 18], "600 K": [680, 481, 284, 93], "900 K": [735, 536, 338, 143]}, "conductivity_over_relaxation_time_1e18_per_ohm_m_s": {"300 K": [0.01, 0.1, 0.95, 6.5], "600 K": [0.0047, 0.047, 0.46, 3.7], "900 K": [0.0029, 0.029, 0.28, 2.4]}, "fermi_level_below_the_valence_band_top_eV": {"300 K": [-0.13, -0.07, -0.01, 0.07], "600 K": [-0.35, -0.23, -0.11, 0.02], "900 K": [-0.58, -0.41, -0.23, -0.04]}, "conductivity_mass_in_electron_masses": {"300 K": [2.8, 2.8, 3.0, 4.3], "600 K": [6.0, 6.0, 6.1, 7.6], "900 K": [9.8, 9.8, 10, 12]}, "seebeck_mass_in_electron_masses": {"300 K": [3.4, 3.4, 3.4, 3.7], "600 K": [3.5, 3.5, 3.5, 3.3], "900 K": [3.1, 3.1, 3.1, 2.9]}, "highest_power_factor_over_relaxation_time_1e10_W_per_m_K2_s": {"300 K": 8.2, "600 K": 9.9, "900 K": 8.6}, "doping_at_that_power_factor_per_cm3": {"300 K": 4e+20, "600 K": 7e+20, "900 K": 9e+20}, "seebeck_coefficient_at_that_power_factor_microvolt_per_K": {"300 K": 161, "600 K": 194, "900 K": 200}, "gap_of_these_bands_eV": 5.36}, "structure": {"cell": {"a": 8.411}, "sites": [["Mg", "8c", 0.1874, 0.1874, 0.1874], ["P", "12d", 0.25, 0.5, 0], ["N", "24g", 0.1451, 0.1451, 0.4256], ["Te", "2a", 0, 0, 0]], "relaxed_in": "r²SCAN", "starting_structure": "a guess, made by putting other elements into another crystal's structure, and relaxing or resizing it with learned potentials"}, "ground_state": {"method": "r²SCAN", "program": "dft", "energy_above_hull_meV_per_atom": 0, "magnetic_order": "none"}, "notes_on_the_results": {"notes": ["The bands have a gap of 5.36 eV, against a gap of 5.49 eV without spin–orbit coupling.", "Within 0.3 eV of their top, the valence bands have maxima at Γ (one valley, shared by 2 bands) and at P (2 valleys, 0.11 eV lower). Valleys with a barrier of under 15 meV between them count as one."]}, "run_times": {"this_property": ["r²SCAN+SOC single point with band energies, 3 runs (23 atoms, 32 k-points): from 16 s (bands at 10 k-points) to 36 s (bands at 45 k-points) on 16 vCPUs (AMD EPYC), summing to 69 s.", "BoltzTraP2, band interpolation and Boltzmann transport (23 atoms, 32 bands, 37 irreducible k-points): 6 s on 4 vCPUs (Intel Xeon).", "BoltzTraP2, band interpolation and search for valleys (23 atoms, 32 bands, 37 irreducible k-points): 2 s on 4 vCPUs (Intel Xeon).", "Together these used 19 vCPU-minutes."]}}